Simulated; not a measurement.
{"formula": "InGeMoO6", "space_group": "P4_2nm", "property": "relaxed structure and formation energy", "method": {"name": "r²SCAN+U (U = 2.7 eV on Mo)", "program": "dft", "known_error": "On oxides and halides with a U in our tests, it missed measured formation enthalpies by 0.03 eV per atom and volumes by 1% on average. Its competing phases and elements may have used one too. Put on one zero, their energies agreed within 0.13 meV per atom in nine of ten, but about one magnetic run in fifty ended in another state."}, "notes": ["A learned potential took the relaxation's first steps, and DFT finished it. No distortion of lower symmetry was looked for, except any that an order of spins or orbitals brings, so the crystal may be unstable against one.", "The hull is built from a list of measured and predicted phases of these elements, in the same method. Most of those were relaxed by a learned potential and then loosely by DFT, which in a few left the potential's cell as it was.", "The energies of the metals with a U, and of O₂, F₂ and Cl₂, each have a shift that is fitted to measured formation enthalpies.", "A label such as O1 counts that element's sites, in the structure's order.", "Our list of phases has no other structure of this formula, so none was compared.", "The gap in r²SCAN+U may be too narrow, but a U on Mo or W can also open a gap in a crystal that is really a metal.", "r²SCAN+U can choose the wrong magnetic order, or give one to a crystal that really has none.", "A U can give moments to a compound with one d electron that really has none, as it does the metal SrVO₃, and VO₂, whose ions really pair."], "caution": "Some of these results are doubtful; see the notes after them.", "values": {"formation_energy_eV_per_atom": -1.914, "energy_above_hull_meV_per_atom": 43, "band_gap_eV": 1.97, "gap_is_direct": false, "least_direct_gap_eV": 2.0, "density_g_per_cm3": 6.35, "volume_Å3_per_atom": 11.02, "magnetic_order": "antiferromagnetic", "kind_of_order_is_decided_in_this_method": true, "net_moment_μB_per_formula_unit": 0.0, "dimensions_of_bonding": 3, "is_polar": true, "nearest_neighbours_Å": {"Ge–O": 1.87, "Mo–O": 1.93, "In–O": 2.09}, "neighbours": {"In": "6 O (2 at 2.09, 2 at 2.14 and 2 at 2.18 Å) [InO₆ octahedron, angles 76 to 102°]", "Ge": "6 O (2 at 1.87, 2 at 1.92 and 2 at 1.94 Å) [GeO₆ octahedron, angles 76 to 98°]", "Mo": "6 O (2 at 1.93, 2 at 1.97 and 2 at 2.03 Å) [MoO₆ octahedron, angles 73 to 100°]", "O1": "1 Ge at 1.92 Å, 1 Mo at 1.97 Å and 1 In at 2.09 Å", "O2": "1 Mo at 1.93 Å, 1 Ge at 1.94 Å (Mo–O–Ge 139°) and 1 In at 2.18 Å", "O3": "1 Ge at 1.87 Å, 1 Mo at 2.03 Å and 1 In at 2.14 Å"}, "shortest_distances_of_other_pairs_Å": {"Ge–Mo": 3.09, "In–Mo": 3.12, "In–Ge": 3.13}, "lowest_mixture_of_other_formulas": [{"formula": "In2Ge2O7", "space_group": "Fd-3m", "share_of_atoms": 0.407, "formation_energy_eV_per_atom": -1.935, "structure_is_from": "the Materials Project"}, {"formula": "In2Mo3O12", "space_group": "P2_1/c", "share_of_atoms": 0.315, "formation_energy_eV_per_atom": -1.947, "structure_is_from": "the Materials Project"}, {"formula": "MoO2", "space_group": "P4_2/mnm", "share_of_atoms": 0.167, "formation_energy_eV_per_atom": -2.052, "structure_is_from": "the Materials Project"}, {"formula": "GeO2", "space_group": "P4_2/mnm", "share_of_atoms": 0.111, "formation_energy_eV_per_atom": -1.917, "structure_is_from": "the Materials Project"}], "energy_above_that_mixture_meV_per_atom": 43}, "structure": {"cell": {"a": 4.61, "c": 9.335}, "sites": [["In", "2a", 0, 0, 0], ["Ge", "2a", 0, 0, 0.3349], ["Mo", "2a", 0, 0, 0.666], ["O", "4c", 0.1802, 0.1802, 0.4969], ["O", "4c", 0.2055, 0.2055, 0.1849], ["O", "4c", 0.213, 0.213, 0.8251]], "relaxed_in": "r²SCAN+U (U = 2.7 eV on Mo)", "before_relaxation": {"source": "a calculated one from the Alexandria database", "space_group": "P4_2nm", "cell": {"a": 4.685, "c": 9.456}, "sites": [["In", "2a", 0, 0, 0], ["Ge", "2a", 0, 0, 0.3344], ["Mo", "2a", 0, 0, 0.6665], ["O", "4c", 0.1802, 0.1802, 0.4965], ["O", "4c", 0.2035, 0.2035, 0.1836], ["O", "4c", 0.2117, 0.2117, 0.8246]]}}, "notes_on_the_results": {"notes": ["Through its 6 O, In shares edges with 1 Ge and 1 Mo, and corners with 4 Ge and 4 Mo. Through its 6 O, Ge shares edges with 1 In and 1 Mo, and corners with 4 In and 4 Mo. Through its 6 O, Mo shares edges with 1 In and 1 Ge, and corners with 4 In and 4 Ge.", "The formation energy is relative to tetragonal In, diamond Ge, Mo's fitted energy and O₂'s fitted energy.", "The In₂Ge₂O₇ in the mixture lies 4 meV per atom below a measured form, which is in space group C2/m (COD 8100988).", "Occupations of the d shells' natural orbitals, out of 1 for each spin, with U = 2.7 eV on Mo: Mo, majority 0.97, 0.40, 0.37, 0.35, 0.34 and minority 0.37 × 2, 0.29 × 2, 0.15.", "The electrons with a U may settle in several states, and this is the lowest that a search found in this cell.", "The band gap is indirect, from a point near k = (0.26, 0.26, 0) to a point near k = (0.33, 0.33, 0.04). The least direct gap lies at a point near k = (0.3, 0.3, 0). Here k is in the reciprocal axes of the conventional cell."]}, "run_times": {"relaxation_and_ground_state": ["The learned potential PET-MAD, first guess at the structure, which DFT may not use (18 atoms): 13 s on 4 vCPUs (AMD EPYC).", "r²SCAN+U single point, 11 runs: from 11 s (18 atoms, 75 k-points, spin-polarised, light settings) to 28 s (18 atoms, 192 k-points, spin-polarised) on 4 vCPUs (AMD EPYC), summing to 3.5 min.", "r²SCAN+U single point, 4 runs (spin-polarised): from 16 s to 24 s (both of those: 36 atoms, 32 k-points, light settings) on 16 vCPUs, summing to 77 s.", "r²SCAN+U search for the lowest filling of the orbitals, 2 runs (18 atoms, 16 k-points, spin-polarised, light settings): 16 to 59 s each on 4 vCPUs (AMD EPYC).", "r²SCAN+U relaxation (18 atoms, 75 k-points, spin-polarised, 6 steps): 14 s on 16 vCPUs (AMD EPYC).", "r²SCAN+U single point with band energies, 3 runs (18 atoms, 192 k-points, spin-polarised): from 25 s (bands at 36 k-points) to 30 s (bands at 90 k-points) on 16 vCPUs (AMD EPYC), summing to 84 s.", "Together these used 67 vCPU-minutes."]}}